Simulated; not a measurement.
{"series": "added X (11.8 per nm², or 8/3 for each (1×1) cell of the unreconstructed face), on bare GaAs(110)", "what_changes": "the halogen X", "about": "These values are gathered from the members' own records, and the series may have further members that aren't given here. A pair of members is compared in the methods that have both. The methods disagree on it if two put it in opposite orders, each by more than any stated margin, and it's otherwise too close to tell if one is within that margin. Signs are counted likewise. A percentage is null where the mean size is within the margin. Agreement between methods doesn't show that they're right.", "quantities": [{"quantity": "the mean energy of 1/2 X₂(g) → X(surface), in eV", "methods_and_checks": ["r²SCAN+rVV10, on the lowest structures that a search on learned potentials and DFT's relaxations found. A mean or a change counts from the starting surface. RPBE, rev-vdW-DF2 and HSE06 are single points on the r²SCAN+rVV10 structures and lattice, and of those only rev-vdW-DF2 has dispersion. The cell keeps the untreated lattice, so a modified layer can be strained. Energies have no zero-point, thermal or spin–orbit terms, and none is a barrier. Against measurements, r²SCAN+rVV10 overbound atoms on metals by a mean 12% of their bonds (28% for halogens), where RPBE erred by 5%, and its shifts of levels were off by 38%. Both missed our marks. No binding energy was checked on a semiconductor."], "members": [{"member": "F", "note": "Back bonds broken in the cell: 18. Added atoms that lie beneath a neighbour: 2. Atoms other than H, N, O, S and halogens that lie over 1.2 Å from the starting places that they best match: 4 As (up to 5.0 Å) and 6 Ga (up to 4.0 Å; 2 lifted by over 1.5 Å, and at most 1.7). With so many moved, another matching of the atoms could give far fewer broken and new bonds. New bonds among the surface's own atoms: 4 As–Ga and 8 As–As.", "r²SCAN+rVV10": -3.53, "RPBE": -3.04, "rev-vdW-DF2": -3.29, "HSE06": -3.34}, {"member": "Cl", "note": "Back bonds broken in the cell: 18. Added atoms that lie beneath a neighbour: 2. Atoms other than H, N, O, S and halogens that lie over 1.2 Å from the starting places that they best match: 5 As (up to 3.4 Å) and 5 Ga (up to 4.5 Å; 5 lifted by over 1.5 Å, and at most 4.0). With so many moved, another matching of the atoms could give far fewer broken and new bonds. New bonds among the surface's own atoms: 7 As–As and 4 As–Ga.", "r²SCAN+rVV10": -1.69, "RPBE": -1.28, "rev-vdW-DF2": -1.55, "HSE06": -1.47}, {"member": "Br", "note": "Back bonds broken in the cell: 13. Added atoms that lie beneath a neighbour: 2. Atoms other than H, N, O, S and halogens that lie over 1.2 Å from the starting places that they best match: 4 As (up to 5.7 Å; 4 lifted by over 1.5 Å, and at most 3.4) and 2 Ga (up to 7.1 Å; 2 lifted by over 1.5 Å, and at most 3.9). New bonds among the surface's own atoms: 3 As–As and 2 As–Ga.", "r²SCAN+rVV10": -1.4, "RPBE": -0.95, "rev-vdW-DF2": -1.28, "HSE06": -1.15}], "agreement": {"margin": 0.03, "all methods": {"on_each_member's_sign": {"agree": 3, "disagree": 0}, "on_each_pair's_order": {"agree": 3, "disagree": 0}}, "RPBE against r²SCAN+rVV10": {"on_each_member's_sign": {"agree": 3, "disagree": 0}, "on_each_pair's_order": {"agree": 3, "disagree": 0}, "mean_difference": 0.45, "mean_absolute_difference_as_percent_of_the_mean_size": 20.4, "mean_absolute_difference_in_changes_between_members_as_percent_of_their_mean_size": 3.8}, "rev-vdW-DF2 against r²SCAN+rVV10": {"on_each_member's_sign": {"agree": 3, "disagree": 0}, "on_each_pair's_order": {"agree": 3, "disagree": 0}, "mean_difference": 0.167, "mean_absolute_difference_as_percent_of_the_mean_size": 7.6, "mean_absolute_difference_in_changes_between_members_as_percent_of_their_mean_size": 5.6}, "HSE06 against r²SCAN+rVV10": {"on_each_member's_sign": {"agree": 3, "disagree": 0}, "on_each_pair's_order": {"agree": 3, "disagree": 0}, "mean_difference": 0.22, "mean_absolute_difference_as_percent_of_the_mean_size": 10.0, "mean_absolute_difference_in_changes_between_members_as_percent_of_their_mean_size": 2.8}}}, {"quantity": "the rise of the vacuum level over the slab's inside, in eV", "methods_and_checks": ["r²SCAN+rVV10, on the lowest structures that a search on learned potentials and DFT's relaxations found. A mean or a change counts from the starting surface. RPBE, rev-vdW-DF2 and HSE06 are single points on the r²SCAN+rVV10 structures and lattice, and of those only rev-vdW-DF2 has dispersion. The cell keeps the untreated lattice, so a modified layer can be strained. Energies have no zero-point, thermal or spin–orbit terms, and none is a barrier. Against measurements, r²SCAN+rVV10 overbound atoms on metals by a mean 12% of their bonds (28% for halogens), where RPBE erred by 5%, and its shifts of levels were off by 38%. Both missed our marks. No binding energy was checked on a semiconductor. A rebuilt layer's shift of levels depends on the structure that its search ended in, which all the methods share. In 76 such layers a second search moved it by a mean 22% (0.24 eV) in r²SCAN+rVV10, and by up to 2 eV, with a change of sign. It moved 78 plain overlayers' shifts by a mean 4%, and seven of those by 0.05 to 0.5 eV."], "members": [{"member": "F", "r²SCAN+rVV10": 1.74, "RPBE": 1.7, "rev-vdW-DF2": 1.72, "HSE06": 1.83}, {"member": "Cl", "r²SCAN+rVV10": 1.37, "RPBE": 1.41, "rev-vdW-DF2": 1.37, "HSE06": 1.46}, {"member": "Br", "r²SCAN+rVV10": 0.85, "RPBE": 0.87, "rev-vdW-DF2": 0.85, "HSE06": 0.92}], "agreement": {"margin": 0.03, "all methods": {"on_each_member's_sign": {"agree": 3, "disagree": 0}, "on_each_pair's_order": {"agree": 3, "disagree": 0}}, "RPBE against r²SCAN+rVV10": {"on_each_member's_sign": {"agree": 3, "disagree": 0}, "on_each_pair's_order": {"agree": 3, "disagree": 0}, "mean_difference": 0.00667, "mean_absolute_difference_as_percent_of_the_mean_size": 2.5, "mean_absolute_difference_in_changes_between_members_as_percent_of_their_mean_size": 9.0}, "rev-vdW-DF2 against r²SCAN+rVV10": {"on_each_member's_sign": {"agree": 3, "disagree": 0}, "on_each_pair's_order": {"agree": 3, "disagree": 0}, "mean_difference": -0.00667, "mean_absolute_difference_as_percent_of_the_mean_size": 0.5, "mean_absolute_difference_in_changes_between_members_as_percent_of_their_mean_size": 2.2}, "HSE06 against r²SCAN+rVV10": {"on_each_member's_sign": {"agree": 3, "disagree": 0}, "on_each_pair's_order": {"agree": 3, "disagree": 0}, "mean_difference": 0.0833, "mean_absolute_difference_as_percent_of_the_mean_size": 6.3, "mean_absolute_difference_in_changes_between_members_as_percent_of_their_mean_size": 2.2}}}, {"quantity": "the energy to take off GaX(g), in eV", "methods_and_checks": ["r²SCAN+rVV10. Each value is one local removal from the lowest structure that a search found, with ligands from within 5 Å. What stays behind was only relaxed, so a value is an upper bound, and can jump by several eV between members with the atom that was within reach and how well its hole heals. All the methods share those structures, so their agreement doesn't make such a jump a trend in etching. None has been checked against a measurement. RPBE, rev-vdW-DF2 and HSE06 are single points on the r²SCAN+rVV10 structures and lattice, and of those only rev-vdW-DF2 has dispersion. The cell keeps the untreated lattice, so a modified layer can be strained. Energies have no zero-point, thermal or spin–orbit terms, and none is a barrier."], "members": [{"member": "F", "note": "Bonds cut: 3 As–Ga. It had 1 of its 1 ligand already. With the rest in its lowest known form it would be 1.86 eV in r²SCAN+rVV10.", "r²SCAN+rVV10": 3.79, "RPBE": 2.32, "rev-vdW-DF2": 3.0, "HSE06": 3.39}, {"member": "Cl", "note": "Bonds cut: 1 As–Ga and 2 Ga–Cl. It had 1 of its 1 ligand already.", "r²SCAN+rVV10": 2.31, "RPBE": 1.18, "rev-vdW-DF2": 1.74, "HSE06": 1.84}, {"member": "Br", "note": "Bonds cut: 3 Ga–Br. It had 1 of its 1 ligand already. With the rest in its lowest known form it would be 2.19 eV in r²SCAN+rVV10.", "r²SCAN+rVV10": 3.01, "RPBE": 2.2, "rev-vdW-DF2": 2.47, "HSE06": 2.62}], "agreement": {"margin": 0.03, "all methods": {"on_each_member's_sign": {"agree": 3, "disagree": 0}, "on_each_pair's_order": {"agree": 3, "disagree": 0}}, "RPBE against r²SCAN+rVV10": {"on_each_member's_sign": {"agree": 3, "disagree": 0}, "on_each_pair's_order": {"agree": 3, "disagree": 0}, "mean_difference": -1.14, "mean_absolute_difference_as_percent_of_the_mean_size": 37.4, "mean_absolute_difference_in_changes_between_members_as_percent_of_their_mean_size": 44.6}, "rev-vdW-DF2 against r²SCAN+rVV10": {"on_each_member's_sign": {"agree": 3, "disagree": 0}, "on_each_pair's_order": {"agree": 3, "disagree": 0}, "mean_difference": -0.633, "mean_absolute_difference_as_percent_of_the_mean_size": 20.9, "mean_absolute_difference_in_changes_between_members_as_percent_of_their_mean_size": 16.9}, "HSE06 against r²SCAN+rVV10": {"on_each_member's_sign": {"agree": 3, "disagree": 0}, "on_each_pair's_order": {"agree": 3, "disagree": 0}, "mean_difference": -0.42, "mean_absolute_difference_as_percent_of_the_mean_size": 13.8, "mean_absolute_difference_in_changes_between_members_as_percent_of_their_mean_size": 5.4}}}, {"quantity": "the energy to take off GaX₃(g), in eV", "methods_and_checks": ["r²SCAN+rVV10. Each value is one local removal from the lowest structure that a search found, with ligands from within 5 Å. What stays behind was only relaxed, so a value is an upper bound, and can jump by several eV between members with the atom that was within reach and how well its hole heals. All the methods share those structures, so their agreement doesn't make such a jump a trend in etching. None has been checked against a measurement. RPBE, rev-vdW-DF2 and HSE06 are single points on the r²SCAN+rVV10 structures and lattice, and of those only rev-vdW-DF2 has dispersion. The cell keeps the untreated lattice, so a modified layer can be strained. Energies have no zero-point, thermal or spin–orbit terms, and none is a barrier."], "members": [{"member": "F", "note": "Bonds cut: 1 As–Ga and 2 Ga–F. It had 3 of its 3 ligands already.", "r²SCAN+rVV10": 2.89, "RPBE": 1.03, "rev-vdW-DF2": 2.19, "HSE06": 2.02}, {"member": "Cl", "note": "Bonds cut: 1 As–Ga and 1 Ga–Cl. It had 3 of its 3 ligands already.", "r²SCAN+rVV10": 0.99, "RPBE": -0.02, "rev-vdW-DF2": 0.84, "HSE06": 0.42}, {"member": "Br", "note": "Bonds cut: 1 Ga–Br. It had 3 of its 3 ligands already.", "r²SCAN+rVV10": 0.98, "RPBE": -0.5, "rev-vdW-DF2": 0.84, "HSE06": 0.09}], "agreement": {"margin": 0.03, "all methods": {"on_each_member's_sign": {"agree": 1, "disagree": 1, "too_close_to_tell": 1}, "on_each_pair's_order": {"agree": 2, "disagree": 0, "too_close_to_tell": 1}}, "RPBE against r²SCAN+rVV10": {"on_each_member's_sign": {"agree": 1, "disagree": 1, "too_close_to_tell": 1}, "on_each_pair's_order": {"agree": 2, "disagree": 0, "too_close_to_tell": 1}, "mean_difference": -1.45, "mean_absolute_difference_as_percent_of_the_mean_size": 89.5, "mean_absolute_difference_in_changes_between_members_as_percent_of_their_mean_size": 44.5}, "rev-vdW-DF2 against r²SCAN+rVV10": {"on_each_member's_sign": {"agree": 3, "disagree": 0}, "on_each_pair's_order": {"agree": 2, "disagree": 0, "too_close_to_tell": 1}, "mean_difference": -0.33, "mean_absolute_difference_as_percent_of_the_mean_size": 20.4, "mean_absolute_difference_in_changes_between_members_as_percent_of_their_mean_size": 29.3}, "HSE06 against r²SCAN+rVV10": {"on_each_member's_sign": {"agree": 3, "disagree": 0}, "on_each_pair's_order": {"agree": 2, "disagree": 0, "too_close_to_tell": 1}, "mean_difference": -0.777, "mean_absolute_difference_as_percent_of_the_mean_size": 47.9, "mean_absolute_difference_in_changes_between_members_as_percent_of_their_mean_size": 16.8}}}, {"quantity": "the energy to take off AsX₃(g), in eV", "methods_and_checks": ["r²SCAN+rVV10. Each value is one local removal from the lowest structure that a search found, with ligands from within 5 Å. What stays behind was only relaxed, so a value is an upper bound, and can jump by several eV between members with the atom that was within reach and how well its hole heals. All the methods share those structures, so their agreement doesn't make such a jump a trend in etching. None has been checked against a measurement. RPBE, rev-vdW-DF2 and HSE06 are single points on the r²SCAN+rVV10 structures and lattice, and of those only rev-vdW-DF2 has dispersion. The cell keeps the untreated lattice, so a modified layer can be strained. Energies have no zero-point, thermal or spin–orbit terms, and none is a barrier."], "members": [{"member": "F", "note": "Bonds cut: 2 As–As, 1 As–Ga and 4 Ga–F. It had none of its 3 ligands, and took 3 from other atoms.", "r²SCAN+rVV10": 3.78, "RPBE": 1.75, "rev-vdW-DF2": 2.68, "HSE06": 2.9}, {"member": "Cl", "note": "Bonds cut: 2 As–As and 2 Ga–Cl. It had 1 of its 3 ligands, and took 2 from other atoms. With the rest in its lowest known form it would be 1.73 eV in r²SCAN+rVV10.", "r²SCAN+rVV10": 2.93, "RPBE": 0.63, "rev-vdW-DF2": 2.53, "HSE06": 1.76}, {"member": "Br", "note": "Bonds cut: 1 As–As and 1 As–Br. It had 2 of its 3 ligands, and took 1 from other atoms.", "r²SCAN+rVV10": 1.61, "RPBE": 0.11, "rev-vdW-DF2": 1.38, "HSE06": 0.88}], "agreement": {"margin": 0.03, "all methods": {"on_each_member's_sign": {"agree": 3, "disagree": 0}, "on_each_pair's_order": {"agree": 3, "disagree": 0}}, "RPBE against r²SCAN+rVV10": {"on_each_member's_sign": {"agree": 3, "disagree": 0}, "on_each_pair's_order": {"agree": 3, "disagree": 0}, "mean_difference": -1.94, "mean_absolute_difference_as_percent_of_the_mean_size": 70.1, "mean_absolute_difference_in_changes_between_members_as_percent_of_their_mean_size": 36.9}, "rev-vdW-DF2 against r²SCAN+rVV10": {"on_each_member's_sign": {"agree": 3, "disagree": 0}, "on_each_pair's_order": {"agree": 3, "disagree": 0}, "mean_difference": -0.577, "mean_absolute_difference_as_percent_of_the_mean_size": 20.8, "mean_absolute_difference_in_changes_between_members_as_percent_of_their_mean_size": 40.1}, "HSE06 against r²SCAN+rVV10": {"on_each_member's_sign": {"agree": 3, "disagree": 0}, "on_each_pair's_order": {"agree": 3, "disagree": 0}, "mean_difference": -0.927, "mean_absolute_difference_as_percent_of_the_mean_size": 33.4, "mean_absolute_difference_in_changes_between_members_as_percent_of_their_mean_size": 20.3}}}]}